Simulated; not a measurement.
{"material": "amorphous Zn₁₈Ge₅Te₇₇ oxide", "nominal_atomic_percent": {"Ge": 1.77, "O": 64.54, "Te": 27.3, "Zn": 6.38}, "how_its_cells_were_made": "The learned potential PET-MAD-S 1.6 cooled 6 melts of about 100 atoms (starting temperature 2900 to 3000 K) at 63 to 67 K/ps, with its pressure corrected to DFT's, to 45% of their starting temperature, and then to 300 K in a few ps. VASP, in r²SCAN+rVV10 without spin, then relaxed each glass's atoms and volume at 0 K. Springs kept the hot anions from pairing. So fast a quench leaves more disorder than a real glass has, and the composition may really crystallise or unmix.", "cells": 6, "density": {"method": "The volume that VASP's r²SCAN+rVV10 gave after the learned potential's quench.", "known_error": "It was 4% from the measured density (root mean square) in 45 oxide glasses and dense films.", "g_per_cm3": 5.45}, "thermal_conductivity": {"method": "Calculated by the harmonic theory of Allen and Feldman, in r²SCAN+rVV10 without spin, by our plane-wave PAW DFT code. That relaxed each cell's atoms again at its volume, to 0.003 eV/Å, and found its force constants by perturbation theory, at 500 eV and Γ. They were interpolated to 4×4×4 wavevectors, with the long-ranged forces of the Born charges. A mode's diffusivity sums its couplings to the others by the heat flux, and we gave that sum's delta function a Gaussian's standard deviation of 0.88 to 0.91 meV, which is four spacings of the lower half of the modes. The modes have Bose–Einstein statistics, and the structure is frozen at every temperature. Anharmonicity, the long free paths of sound waves, any electrons' heat and a film's interfaces are left out.", "known_error": "It usually reads low, and it failed its check on films. For about 55 bulk oxide glasses at room temperature, it gave a median 0.8 of the measured value, and 0.65 to 1.1 for eight in ten. About a quarter of those were measured as diffusivities, which we multiplied by our own heat capacities. For 19 oxide and nitride films the median was 0.8 too, but that range was 0.5 to 1.6, and it predicted the changes between one laboratory's films no better than assuming none. In–Zn and In–Ga–Zn oxides read 0.45 to 0.75, and no oxide of Hf or Zr could be checked. Other temperatures are nearly unchecked, and the cold values can be much lower still, as Si₃N₄'s was at 100 K.", "numerical_tests": "In tests on three to fourteen oxide cells each, other k-points, a higher cutoff or HSE06 moved the value at 300 K by under 2%. Twice the atoms moved Al₂O₃'s by 2%, and SiO₂'s by −1 ± 8%. VASP's force constants, with our own sum, agreed within 3% in two cells.", "at_300_k_w_per_m_k": 0.498, "its_standard_error_over_the_cells": 0.008, "by_cell_at_300_k_w_per_m_k": {"1": 0.49, "2": 0.466, "3": 0.508, "4": 0.515, "5": 0.492, "6": 0.517}, "thermal_diffusivity_at_300_k_mm2_per_s": 0.236, "by_temperature_w_per_m_k": {"100 K": 0.298, "150 K": 0.377, "200 K": 0.432, "250 K": 0.47, "300 K": 0.498, "400 K": 0.534, "500 K": 0.554, "600 K": 0.566}}, "minimum_thermal_conductivity": {"method": "Cahill and Pohl's formula, for comparison, with the speeds of sound from Voigt's averages of VASP's r²SCAN+rVV10 elastic constants. For those a learned potential proposed how the ions follow a strain.", "known_error": "For about 75 oxides and nitrides, the value at 300 K was a median 1.0 times the measured one, and 0.7 to 1.6 for eight in ten. Such cells' Young's moduli average about a fifth under the measured ones, so the speeds are probably a tenth low.", "longitudinal_and_transverse_speeds_km_per_s": [3.23, 1.8], "at_300_k_w_per_m_k": 0.59, "at_high_temperature_w_per_m_k": 0.61}, "thermodynamics": {"method": "Our harmonic sums over the same r²SCAN+rVV10 modes of our DFT code, at constant volume.", "known_error": "They weren't checked against measurements. They leave out anharmonicity, expansion, the glass transition and the configurational entropy.", "heat_capacity_j_per_g_k": {"100 K": 0.194, "150 K": 0.266, "200 K": 0.319, "250 K": 0.358, "300 K": 0.387, "400 K": 0.424, "500 K": 0.445, "600 K": 0.459}, "vibrational_entropy_at_300_k_j_per_k_and_mole_of_atoms": 24.3, "zero_point_energy_mev_per_atom": 61.4}, "vibrations": {"method": "Our sums over the same harmonic r²SCAN+rVV10 modes and Allen–Feldman diffusivities of our DFT code, with the cells pooled. A participation ratio is 1 where all atoms share a mode's energy equally.", "known_error": "They weren't checked against measurements. In four cells of various glasses, VASP's wavenumbers agreed within about 5 cm⁻¹ (root mean square). So small a cell describes the lowest band poorly, and overstates a localised mode's participation ratio.", "columns": ["per cent of the modes", "their mean diffusivity in mm²/s", "per cent of the conductivity at 300 K", "their mean participation ratio at Γ", "per cent of the infrared intensity at Γ, by the Born charges of every cell"], "by_wavenumber_per_cm": {"0 to 50": [5.0, 0.485, 13.0, 0.29, 0.6], "50 to 100": [11.5, 0.32, 19.6, 0.31, 1.8], "100 to 150": [11.1, 0.252, 14.6, 0.37, 3.7], "150 to 200": [10.5, 0.222, 11.9, 0.39, 5.0], "200 to 250": [8.6, 0.201, 8.4, 0.37, 7.1], "250 to 300": [7.8, 0.203, 7.4, 0.33, 8.4], "300 to 350": [6.2, 0.197, 5.4, 0.29, 8.2], "350 to 400": [5.7, 0.193, 4.6, 0.25, 7.9], "400 to 450": [5.5, 0.154, 3.3, 0.18, 5.4], "450 to 500": [4.2, 0.13, 2.0, 0.13, 5.3], "500 to 550": [3.0, 0.105, 1.0, 0.1, 6.5], "550 to 600": [2.8, 0.172, 1.4, 0.12, 9.2], "600 to 650": [3.7, 0.225, 2.2, 0.16, 10.8], "650 to 700": [4.2, 0.218, 2.2, 0.18, 8.0], "700 to 750": [4.1, 0.192, 1.7, 0.17, 6.6], "750 to 800": [3.7, 0.139, 1.0, 0.12, 2.9], "800 to 850": [2.1, 0.058, 0.2, 0.05, 2.1], "850 to 900": [0.3, 0.02, 0.0, 0.02, 0.4], "900 to 950": [0.1, 0.01, 0.0, 0.02, 0.1]}}, "dielectric_response": {"method": "Perturbation theory in r²SCAN+rVV10 by our DFT code, on a shifted 2×2×2 mesh, with the ions' part from the harmonic modes at Γ. One soft mode can dominate that part in a cell, so these are medians over every cell.", "known_error": "These weren't themselves checked against measurements. In 356 oxide cells both constants were a median 2% above those of a method in VASP, whose static constant erred by about 25% against measured oxides. That one was 1.6 to 1.8 times too high for five of nine films with much La or Zr, and only 0.4 to 0.6 of the four highest measured constants, those of Nb₂O₅, SrTa₂O₆, LaLuO₃ and a bismuth borate.", "electronic_dielectric_constant": 4.38, "static_dielectric_constant": 20.3, "mean_born_charges_e": {"Ge": 3.99, "O": -2.12, "Te": 4.2, "Zn": 2.35}}, "run_times": ["r²SCAN+rVV10 relaxation, perturbation theory with a field and Allen–Feldman sums in our DFT code, 6 runs (99 to 101 atoms): 681 to 875 s each on 16 vCPUs (AMD EPYC)."]}